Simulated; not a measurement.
{"series": "The residual resistivity of Ta (bcc) with Ti on sites of Ta", "what_changes": "their number", "about": "These values are gathered from the members' own records, and the series may have further members that aren't given here. A pair of members is compared in the methods that have both. The methods disagree on it if two put it in opposite orders, each by more than any stated margin, and it's otherwise too close to tell if one is within that margin. Signs are counted likewise. A percentage is null where the mean size is within the margin. Agreement between methods doesn't show that they're right.", "quantities": [{"quantity": "the residual resistivity, in µΩ·cm", "methods_and_checks": ["The Kubo–Greenwood formula on plane-wave DFT in VASP, with our own extrapolation from an added scattering rate η to none, in three random supercells of about 200 sites, with their atoms at rest after relaxations by a learned potential and then PBEsol. The cells' scatter leaves a value unsure by several per cent or more, in all the methods alike, so close members' order is unsure. We didn't calculate whether a crystal would hold so much disorder. We compared about 680 of our results with about 3 defects for each 100 sites, in PBEsol, with the dilute limit by another method and program, which they needn't match exactly. In hosts with ample carriers, about 530 defects with no spin gave a median of 0.99 times that limit, with four fifths between 0.78 and 1.22 times, and all between 0.3 and 2.5. Another 70 weak scatterers, whose limit is under 5 µΩ·cm, gave 0.8 to 2.3 times, and 34 that were run with spin 0.2 to 1.9. In semimetals and other hosts with few carriers, 46 gave 0.1 to 3.3 times. That leaves out the cases that we call unresolved and ten whose guests lay in another place, and no larger amount was compared. The functionals share these errors, so their spread is no bound on them. This method narrowly passed its lab check on crystals. r²SCAN (or PBEsol, for three with moments) was off by a factor of 1.32 on average, where our limit for passing is 1.35, against the measured residual resistivities of 21 crystals with 2 to 26% of vacancies or solutes. It gave 0.6 to 1.3 times the measured value, but 3.5 times for one nitride whose perfect crystal is unstable. It put in the right order all ten pairs that differ only in amount, and whose measured values differ by over 20%. None had interstitials or exchanged atoms, and none was of NiAl, TiN, Ru, Mo, Rh or Ir."], "members": [{"member": "6.0 for each 100 of all its sites", "note": "Spin–orbit coupling, which these values lack, raised the resistivity of a lone defect of their sort by 35% in our other runs.", "r²SCAN": 4.2, "PBEsol": 3.9, "LDA": 3.7}, {"member": "12.0 for each 100 of all its sites", "note": "Spin–orbit coupling, which these values lack, raised the resistivity of a lone defect of their sort by 35% in our other runs.", "r²SCAN": 8.2, "PBEsol": 7.5, "LDA": 7.0}, {"member": "25.0 for each 100 of all its sites", "note": "Spin–orbit coupling, which these values lack, raised the resistivity of a lone defect of their sort by 35% in our other runs.", "r²SCAN": 15.2, "PBEsol": 13.8, "LDA": 13.2}], "agreement": {"margin": 2.0, "all methods": {"on_each_member's_sign": {"agree": 3, "disagree": 0}, "on_each_pair's_order": {"agree": 3, "disagree": 0}}, "PBEsol against r²SCAN": {"on_each_member's_sign": {"agree": 3, "disagree": 0}, "on_each_pair's_order": {"agree": 3, "disagree": 0}, "mean_difference": -0.8, "mean_absolute_difference_as_percent_of_the_mean_size": 8.7, "mean_absolute_difference_in_changes_between_members_as_percent_of_their_mean_size": 10.0}, "LDA against r²SCAN": {"on_each_member's_sign": {"agree": 3, "disagree": 0}, "on_each_pair's_order": {"agree": 3, "disagree": 0}, "mean_difference": -1.23, "mean_absolute_difference_as_percent_of_the_mean_size": 13.4, "mean_absolute_difference_in_changes_between_members_as_percent_of_their_mean_size": 13.6}}}]}